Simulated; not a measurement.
{"formula": "LaIrPH", "space_group": "P4/nmm", "property": "Bader charges", "method": {"name": "r²SCAN, with Bader's analysis of the density", "program": "our DFT code", "known_error": "In our tests on over 100 crystals, our DFT code's and VASP's mean charges of an element differed by 0.01 e in the median, and by about 0.3 e at most, in perchlorates, where our DFT code's match a calculation with all the electrons."}, "notes": ["A Bader charge is not an oxidation state: in a salt it's usually smaller, and in an alloy it also counts how the atoms share the space.", "Our own script averages the atoms' charges, and gives any maximum of the density on a bond between two like atoms of a non-metal or metalloid to those atoms.", "Electrons between the atoms, as in an electride, count as an atom's unless the density has a maximum there.", "The values leave out spin–orbit coupling."], "structure": {"origin_choice": 2, "cell": {"a": 3.953, "c": 8.416}, "sites": [["La", "2c", 0.25, 0.25, 0.3205], ["Ir", "2a", 0.75, 0.25, 0], ["P", "2c", 0.25, 0.25, 0.8403], ["H", "2b", 0.75, 0.25, 0.5]], "relaxed_in": "r²SCAN", "starting_structure": "a calculated one, made by putting other elements into a structure from the Materials Project or the Crystallography Open Database and relaxing it with the learned potential PET-OMat"}, "values": {"mean_charges_e": {"La": 1.64, "Ir": -0.48, "P": -0.47, "H": -0.7}, "mean_basin_volumes_Å3": {"La": 20.9, "Ir": 17.5, "P": 17.8, "H": 9.6}}, "ground_state": {"method": "r²SCAN", "program": "our DFT code", "energy_above_hull_meV_per_atom": 57, "magnetic_order": "none"}, "run_times": {"this_property": ["Our DFT code, r²SCAN single point with Bader charges (8 atoms, 648 k-points): 25 s on 4 vCPUs (Intel Xeon)."]}}